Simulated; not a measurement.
{"material": "amorphous SiO₂/largely crystalline HfO₂ with an oxide layer of 75% Ti and 25% Dy", "family": "dipole layers between amorphous silica and largely crystalline hafnia", "design": {"dopant": "Dy", "codopant": "Ti", "share": 75}, "added_cations_1e14_per_cm2": {"Dy": 1.81, "Ti": 5.44}, "method": "Learned potentials made this structure. NEP89 quenched the two films, and PET-MAD relaxed them, and then, with every mass set to 25 u, melted the middle of the stack at 5000 K, held it at 3200 K for 4.5 ps, cooled it to 1400 K in 9 ps and then to 100 K, and relaxed it. r²SCAN in our DFT code at 500 eV (PAW, Γ point, dipole correction) then relaxed it for up to 12 steps, towards 0.12 eV/Å. Atoms tagged 0 stayed where the potentials put them, and those tagged 2 moved as one body. The undoped stacks' and crystalline oxides' values were calculated beforehand in our DFT code, with the same PAW files. A threshold shift is the vacuum step of a blank, which is the same stack with a layer of HfO₂, less this stack's. The learned potential is poor for open 4f shells, so it melted Y in place of Dy, and only the DFT relaxation tells the two apart. There Dy is trivalent, with its 4f electrons held in the core, so their levels are left out of the gap.", "check_against_measurements": "This method missed its check: for six elements, differences between mean shifts were 0.32 V off, where 0.25 was allowed and predicting no change gives 0.44. That supports a large change's direction, and not its size. The other quantities are unchecked. Measured with Dy alone, in other stacks: about −0.25 V from a 1 nm cap, of which an unknown share reached the interface (Van Elshocht et al., Journal of Vacuum Science and Technology B 27, 209, 2009). Measured with Ti alone, in other stacks: about +0.25 V for 1 nm of its oxide (Maeng et al., Applied Physics Letters 96, 082905, 2010).", "limits": "There is no silicon channel, gate metal or fixed charge, and the layer was put at the interface by hand. The potentials have no explicit long-range electrostatics. PET-MAD's energies favour large dipoles more than r²SCAN's do, so it probably exaggerates differences between layers. The slab's free faces can set its gap. The melt's height is fixed by an assumed volume for each oxide, which the added thickness mostly repeats.", "note": "This is one small glass. Its step scatters from glass to glass by 0.6 to 1.2 V, depending on the layer, so only the mean of many is a prediction. A state's shares are as our DFT code divides it among the atoms, and another division would give other shares.", "caution": "Some of these results are doubtful; see the notes after them.", "zero_of_the_shifts": "The blank only adds HfO₂ to HfO₂, which should shift nothing, yet its vacuum step lies 0.26 ± 0.05 V from that of the stack with no layer, for an unknown cause. So the zero of these shifts is unsure by about that much, and those from the blank were mostly more negative than the measured ones. This layer's mean shift is negative from the blank and positive from the stack with no layer, so the calculation doesn't show which way it moves a threshold.", "threshold_shift_of_all_cells_V": {"mean": -0.011, "standard_error": 0.064, "cells": 127, "mean_from_the_stack_with_no_layer": 0.257}, "r2SCAN": {"vacuum_step_hafnia_less_silica_eV": -1.548, "slab_gap_eV": 3.421, "highest_filled_state_shares": {"Si": 0.0, "O": 0.94, "Hf": 0.04, "Ti": 0.01, "Dy": 0.0}, "lowest_empty_state_shares": {"Si": 0.0, "O": 0.19, "Hf": 0.05, "Ti": 0.76, "Dy": 0.0}, "threshold_shift_V": -0.756, "largest_force_left_eV_per_angstrom": 0.078, "dopants": {"Dy": {"effective_coordination_number": 5.42, "oxygen_bond_angstrom": 2.302, "share_of_its_oxygens_on_Si": 0.91, "share_of_its_oxygens_on_Hf": 0.18}, "Ti": {"effective_coordination_number": 4.51, "oxygen_bond_angstrom": 1.876, "share_of_its_oxygens_on_Si": 0.37, "share_of_its_oxygens_on_Hf": 0.59}}, "Si_O_Si_bridges": 39, "oxygens_on_one_Si": 18, "O_O_bonds": 0}, "structure_from_the_learned_potentials": {"cell_angstrom": [10.5, 10.5, 29.0], "elements": "Si O Si Si Si O O Si O O Si O O O O O Si O Si O O O O Si O Si Si O O O O Si O O O Si Si Si O O O Si Si Si Si O Si O O O O O O Si O O Si O O O O O O O O O Si O O Si O O Hf Hf O O O O Hf O Hf O O O O O O O Hf O O O O Hf Hf O O O Hf Hf O O Hf Hf O O O Hf O O O O O O O Hf Hf O Hf O O O O O O O O Hf O Hf O Hf Hf O O Hf O Hf O Hf O Hf Hf O O O O Ti Ti O O Ti O Ti O Dy Ti O O O O O Dy O O Ti O", "tags": "00010100000110000111010101100011010000111011011010101100001101001110101121222121112211121121222212212221221122112221221111221112121121122122111111111111111111111111111", "positions_angstrom": [[4.517, 4.554, 6.256], [3.075, 4.313, 6.949], [4.161, 9.939, 6.273], [6.304, 8.648, 12.239], [8.043, 7.101, 6.339], [4.356, 0.722, 10.286], [4.951, 3.144, 5.599], [3.866, 0.668, 8.754], [1.1, 3.578, 8.616], [8.564, 9.489, 8.705], [5.426, 1.963, 6.616], [9.346, 0.281, 11.022], [10.251, 10.059, 13.592], [9.339, 2.092, 8.344], [1.422, 2.11, 6.509], [8.844, 5.83, 5.742], [1.598, 0.598, 7.089], [6.885, 9.191, 13.644], [5.373, 2.005, 10.757], [7.266, 9.14, 11.014], [9.036, 8.365, 6.401], [6.141, 7.004, 12.18], [6.899, 2.22, 7.182], [10.418, 4.147, 14.562], [2.257, 0.732, 8.568], [6.854, 5.841, 11.207], [8.73, 9.436, 10.313], [7.51, 6.721, 7.836], [4.508, 1.939, 7.97], [8.569, 0.456, 6.447], [10.148, 7.446, 13.072], [9.822, 7.021, 11.554], [5.689, 4.797, 7.363], [1.84, 3.779, 11.513], [2.621, 10.382, 6.054], [6.006, 6.187, 8.135], [9.541, 4.578, 6.458], [8.461, 1.982, 6.963], [4.676, 8.928, 12.271], [6.046, 5.986, 9.76], [9.88, 8.34, 10.613], [9.264, 9.726, 7.237], [3.415, 3.93, 11.903], [8.42, 5.63, 16.287], [1.624, 3.633, 7.063], [5.683, 1.503, 12.273], [10.495, 0.505, 12.227], [5.227, 0.574, 5.801], [6.873, 4.403, 11.88], [0.638, 4.596, 6.198], [0.421, 5.923, 11.05], [5.017, 7.252, 7.414], [9.786, 1.795, 12.925], [6.566, 10.275, 14.831], [9.304, 4.631, 8.091], [4.519, 5.859, 5.265], [5.155, 7.275, 5.788], [0.322, 10.137, 7.282], [9.917, 0.184, 16.329], [4.991, 0.215, 14.753], [6.736, 7.377, 5.404], [3.58, 3.002, 13.256], [4.384, 8.617, 5.366], [4.37, 9.854, 7.913], [8.384, 6.375, 11.18], [9.831, 3.524, 10.583], [0.375, 4.398, 11.561], [8.979, 3.137, 5.941], [2.365, 7.578, 13.366], [10.008, 3.449, 8.976], [4.309, 3.252, 10.738], [10.103, 4.316, 12.974], [3.58, 2.885, 22.215], [0.12, 4.027, 18.474], [8.824, 1.474, 21.73], [3.582, 1.513, 23.689], [1.833, 4.003, 21.913], [3.407, 0.122, 19.85], [0.082, 2.889, 22.21], [8.817, 8.389, 18.098], [5.278, 1.121, 19.611], [7.186, 4.513, 16.473], [5.329, 1.475, 21.729], [3.578, 6.773, 23.66], [1.747, 2.744, 18.141], [7.064, 7.9, 20.038], [1.736, 8.068, 18.283], [1.836, 9.26, 21.901], [1.782, 6.558, 19.597], [3.57, 2.627, 20.017], [7.081, 4.334, 23.733], [5.293, 5.068, 18.148], [3.577, 4.331, 23.735], [0.084, 8.143, 22.181], [5.329, 5.481, 23.299], [8.829, 4.0, 21.918], [7.025, 2.513, 20.112], [3.587, 9.569, 23.719], [8.834, 0.219, 23.307], [3.268, 10.482, 15.868], [5.329, 4.001, 21.923], [0.083, 4.333, 23.728], [7.084, 8.14, 22.185], [5.626, 6.105, 16.287], [0.08, 6.773, 23.653], [5.326, 6.728, 21.707], [3.798, 8.813, 16.775], [8.874, 1.387, 19.631], [5.338, 9.258, 21.904], [1.833, 6.733, 21.703], [9.938, 2.782, 15.295], [0.016, 5.373, 19.893], [7.078, 1.515, 23.69], [0.085, 9.571, 23.719], [0.083, 1.514, 23.68], [8.866, 6.813, 19.556], [3.585, 8.141, 22.183], [7.078, 6.773, 23.662], [6.932, 3.757, 18.429], [3.697, 7.875, 19.952], [0.114, 2.647, 20.094], [5.238, 9.885, 18.536], [8.825, 6.73, 21.704], [7.088, 9.57, 23.724], [2.949, 1.985, 15.808], [8.823, 2.883, 18.225], [0.036, 7.867, 20.106], [1.832, 5.481, 23.292], [6.884, 9.683, 16.319], [7.078, 2.887, 22.216], [10.472, 0.199, 19.195], [5.419, 6.502, 19.631], [8.83, 5.481, 23.294], [7.239, 5.338, 19.667], [7.407, 0.164, 19.093], [5.336, 0.219, 23.308], [1.837, 1.477, 21.728], [3.5, 3.963, 18.374], [8.833, 9.258, 21.902], [1.836, 0.219, 23.305], [7.65, 0.992, 14.567], [1.779, 1.273, 19.498], [0.141, 9.246, 17.604], [4.739, 6.771, 14.643], [1.524, 0.525, 11.815], [1.492, 4.356, 14.805], [2.318, 9.999, 14.278], [3.374, 9.15, 18.506], [0.86, 8.493, 14.074], [4.067, 4.512, 16.163], [2.103, 0.008, 17.703], [9.488, 1.038, 14.828], [7.469, 6.838, 15.851], [6.926, 9.107, 18.032], [1.788, 5.19, 18.035], [7.82, 2.478, 11.97], [3.091, 3.522, 15.004], [5.817, 7.457, 17.837], [5.301, 2.503, 18.139], [3.79, 5.461, 12.192], [0.558, 8.322, 15.793], [9.195, 5.62, 17.745], [3.601, 0.422, 12.633], [6.793, 2.167, 10.082], [9.568, 5.332, 15.229], [4.023, 7.082, 13.041], [3.557, 5.38, 19.828]]}, "structure_after_r2SCAN": {"cell_angstrom": [10.5, 10.5, 29.0], "elements": "Si O Si Si Si O O Si O O Si O O O O O Si O Si O O O O Si O Si Si O O O O Si O O O Si Si Si O O O Si Si Si Si O Si O O O O O O Si O O Si O O O O O O O O O Si O O Si O O Hf Hf O O O O Hf O Hf O O O O O O O Hf O O O O Hf Hf O O O Hf Hf O O Hf Hf O O O Hf O O O O O O O Hf Hf O Hf O O O O O O O O Hf O Hf O Hf Hf O O Hf O Hf O Hf O Hf Hf O O O O Ti Ti O O Ti O Ti O Dy Ti O O O O O Dy O O Ti O", "tags": "00010100000110000111010101100011010000111011011010101100001101001110101121222121112211121121222212212221221122112221221111221112121121122122111111111111111111111111111", "positions_angstrom": [[4.517, 4.554, 6.256], [3.075, 4.313, 6.949], [4.161, 9.939, 6.273], [6.221, 8.729, 12.184], [8.043, 7.101, 6.339], [4.356, 0.762, 10.279], [4.951, 3.144, 5.599], [3.866, 0.668, 8.754], [1.1, 3.578, 8.616], [8.564, 9.489, 8.705], [5.426, 1.963, 6.616], [9.264, 0.371, 11.0], [10.171, 10.138, 13.521], [9.339, 2.092, 8.344], [1.422, 2.11, 6.509], [8.844, 5.83, 5.742], [1.598, 0.598, 7.089], [6.793, 9.292, 13.585], [5.339, 2.074, 10.733], [7.194, 9.212, 10.968], [9.036, 8.365, 6.401], [6.062, 7.087, 12.136], [6.899, 2.22, 7.182], [10.339, 4.244, 14.504], [2.257, 0.732, 8.568], [6.796, 5.897, 11.217], [8.677, 9.505, 10.312], [7.51, 6.721, 7.836], [4.508, 1.939, 7.97], [8.569, 0.456, 6.447], [10.064, 7.476, 13.086], [9.751, 7.077, 11.558], [5.689, 4.797, 7.363], [1.776, 3.855, 11.452], [2.621, 10.382, 6.054], [6.006, 6.187, 8.135], [9.541, 4.578, 6.458], [8.461, 1.982, 6.963], [4.597, 9.018, 12.192], [6.016, 6.0, 9.758], [9.823, 8.425, 10.67], [9.264, 9.726, 7.237], [3.344, 3.968, 11.851], [8.293, 5.746, 16.161], [1.624, 3.633, 7.063], [5.634, 1.594, 12.257], [10.444, 0.592, 12.169], [5.227, 0.574, 5.801], [6.799, 4.484, 11.942], [0.638, 4.596, 6.198], [0.356, 6.001, 11.018], [5.017, 7.252, 7.414], [9.776, 1.893, 12.884], [6.475, 10.407, 14.737], [9.304, 4.631, 8.091], [4.519, 5.859, 5.265], [5.155, 7.275, 5.788], [0.322, 10.137, 7.282], [9.813, 0.287, 16.236], [4.894, 0.329, 14.666], [6.736, 7.377, 5.404], [3.471, 2.997, 13.176], [4.384, 8.617, 5.366], [4.37, 9.854, 7.913], [8.323, 6.432, 11.173], [9.793, 3.568, 10.567], [0.313, 4.473, 11.518], [8.979, 3.137, 5.941], [2.271, 7.697, 13.228], [10.008, 3.449, 8.976], [4.247, 3.298, 10.689], [10.025, 4.404, 12.921], [3.439, 3.003, 22.086], [-0.023, 4.145, 18.352], [8.682, 1.592, 21.601], [3.441, 1.63, 23.561], [1.692, 4.121, 21.784], [3.27, 0.245, 19.748], [-0.06, 3.006, 22.082], [8.674, 8.506, 17.974], [5.141, 1.26, 19.487], [7.065, 4.628, 16.339], [5.188, 1.592, 21.6], [3.437, 6.89, 23.532], [1.602, 2.869, 18.023], [6.926, 8.03, 19.91], [1.619, 8.199, 18.2], [1.694, 9.377, 21.772], [1.647, 6.663, 19.475], [3.441, 2.748, 19.876], [6.94, 4.451, 23.605], [5.162, 5.191, 18.029], [3.436, 4.448, 23.607], [-0.057, 8.261, 22.053], [5.188, 5.599, 23.17], [8.688, 4.118, 21.79], [6.883, 2.644, 19.98], [3.446, 9.687, 23.591], [8.692, 0.336, 23.178], [3.17, 10.587, 15.786], [5.188, 4.118, 21.795], [-0.058, 4.451, 23.599], [6.942, 8.257, 22.057], [5.508, 6.247, 16.172], [-0.061, 6.89, 23.524], [5.185, 6.846, 21.578], [3.673, 8.918, 16.68], [8.738, 1.515, 19.51], [5.197, 9.375, 21.776], [1.692, 6.85, 21.574], [9.838, 2.89, 15.241], [-0.123, 5.488, 19.769], [6.937, 1.633, 23.562], [-0.056, 9.688, 23.591], [-0.058, 1.632, 23.552], [8.722, 6.928, 19.433], [3.444, 8.258, 22.054], [6.937, 6.891, 23.533], [6.797, 3.882, 18.294], [3.575, 7.99, 19.838], [-0.027, 2.767, 19.966], [5.104, 10.025, 18.426], [8.684, 6.847, 21.575], [6.946, 9.688, 23.596], [2.896, 2.1, 15.783], [8.688, 3.003, 18.1], [-0.112, 7.989, 19.966], [1.691, 5.599, 23.163], [6.798, 9.845, 16.23], [6.937, 3.004, 22.088], [10.333, 0.324, 19.078], [5.29, 6.623, 19.505], [8.689, 5.598, 23.165], [7.099, 5.458, 19.547], [7.278, 0.282, 19.004], [5.195, 0.336, 23.18], [1.696, 1.594, 21.599], [3.362, 4.088, 18.234], [8.692, 9.376, 21.773], [1.695, 0.336, 23.177], [7.559, 1.124, 14.431], [1.643, 1.394, 19.371], [0.011, 9.35, 17.526], [4.607, 6.952, 14.56], [1.466, 0.591, 11.733], [1.416, 4.433, 14.737], [2.22, 10.103, 14.208], [3.246, 9.276, 18.414], [0.773, 8.582, 14.016], [3.978, 4.638, 16.034], [1.978, 0.131, 17.592], [9.405, 1.146, 14.745], [7.347, 6.949, 15.7], [6.8, 9.238, 17.945], [1.65, 5.318, 17.91], [7.744, 2.558, 12.007], [3.023, 3.599, 14.912], [5.699, 7.587, 17.718], [5.179, 2.617, 17.996], [3.738, 5.485, 12.198], [0.478, 8.414, 15.732], [9.041, 5.746, 17.632], [3.531, 0.506, 12.578], [6.77, 2.262, 10.092], [9.478, 5.431, 15.149], [3.924, 7.176, 12.943], [3.424, 5.495, 19.695]]}, "notes_on_the_results": {"known_limit": "Where our DFT code holds a lanthanide's 4f shell in the core, it uses pslibrary's PAW files with an added f projector. That projector was set by agreement with VASP, so a repeat in VASP isn't wholly independent. "}, "run_times": ["melt and quench of 2 cells with the learned potential PET-MAD, 64 runs (167 atoms): 2,048 to 5,146 s each on 4 vCPUs (AMD EPYC, Intel Xeon).", "r²SCAN relaxation in our DFT code, 127 runs (167 atoms): 100 to 1,174 s each on 16 vCPUs (AMD EPYC, Intel Xeon).", "HSE06 single point in our DFT code, 4 runs (167 atoms): 507 to 1,115 s each on 16 vCPUs (AMD EPYC, Intel Xeon)."]}